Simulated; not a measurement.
{"formula": "EuLu2Se4", "space_group": "Pnma", "property": "band gap", "method": {"name": "HSE06, without phonons or spin–orbit coupling", "program": "our DFT code", "known_error": "In our tests on three rock-salt chalcogenides of divalent europium, HSE06's gap was 1 to 1.5 eV narrower than the measured one, and we have no test on its other compounds."}, "notes": ["With divalent europium this gap depends on the code: VASP's is usually about 0.3 eV narrower than our DFT code's.", "HSE06 with spin–orbit coupling isn't set up here for magnets.", "The remaining notes are on the crystal's structure and ground state.", "r²SCAN can make the volume of a compound of divalent Eu 5% too small.", "r²SCAN puts europium's filled 4f states too high, so the real gap may be much wider than r²SCAN's.", "r²SCAN+rVV10 can choose the wrong magnetic order, or give one to a crystal that really has none."], "caution": "The crystal's structure or ground state is in some doubt; see the notes after the results.", "values": {"band_gap_eV": 1.74, "gap_type": "direct", "valence_top_at": "Γ", "conduction_bottom_at": "Γ", "least_direct_gap_eV": 1.74, "band_gap_with_spin_orbit_eV": null}, "measured": ["Measured: band gap 1.7 eV (optical)."], "structure": {"cell": {"a": 12.312, "b": 4.025, "c": 14.564}, "sites": [["Eu", "4c", 0.2398, 0.25, 0.1667], ["Lu", "4c", 0.0601, 0.25, 0.3889], ["Lu", "4c", 0.0844, 0.25, 0.9033], ["Se", "4c", 0.093, 0.25, 0.5768], ["Se", "4c", 0.2957, 0.25, 0.8296], ["Se", "4c", 0.3708, 0.25, 0.5321], ["Se", "4c", 0.4712, 0.25, 0.2847]], "relaxed_in": "r²SCAN+rVV10", "starting_structure": "a calculated one from the Materials Project"}, "ground_state": {"method": "r²SCAN+rVV10", "program": "our DFT code", "energy_above_hull_meV_per_atom": 0, "band_gap_eV": 0.19, "magnetic_order": "antiferromagnetic", "kind_of_order_is_decided_in_this_method": false}, "notes_on_the_results": {"notes": ["The remaining notes are on the crystal's structure and ground state.", "The magnetic order is undecided, since the lowest states are too close to rank with confidence."]}, "run_times": {"this_property": ["Our DFT code, HSE06 single point with band energies (28 atoms, 10 k-points, bands at 6 k-points, spin-polarised): 5.0 min on 32 vCPUs (Intel Xeon)."]}}